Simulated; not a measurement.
{"formula": "In2TaNb2S6", "space_group": "R32", "property": "plasma frequency and Fermi velocity", "method": {"name": "r²SCAN+rVV10", "program": "The DFT code and BoltzTraP2 26.3.1", "known_error": "In our tests on 28 metals, its plasma frequencies missed the measured ones by 13% in the median and were mostly too high, most of all in the magnets Fe and FeSn, at 1.7 and 2.6 times the measured."}, "notes": ["BoltzTraP2 interpolated the bands from 786 irreducible k-points. The sums over the Fermi surface are at 300 K, without spin–orbit coupling. The plasma frequency is Drude's, unscreened. All electrons are taken to have one mean free path λ, which isn't calculated. Correlations that make electrons heavier are left out."], "structure": {"cell": {"a": 5.795, "c": 24.474}, "sites": [["In", "6c", 0, 0, 0.1493], ["Ta", "3a", 0, 0, 0], ["Nb", "6c", 0, 0, 0.3331], ["S", "18f", 0.0011, 0.3336, 0.0635]], "relaxed_in": "r²SCAN+rVV10", "starting_structure": "a calculated one, made by putting other elements into a structure from the Materials Project or the Crystallography Open Database and relaxing it with the learned potential PET-OMat"}, "values": {"plasma_frequency_eV": 2.15, "rms_fermi_velocity_1e5_m_per_s": 3.84, "resistivity_times_mean_free_path_1e-16_ohm_m2": 41.9, "lowest_plasma_frequency_eV": 0.62, "highest_plasma_frequency_eV": 2.59, "resistivity_times_mean_free_path_along_best_axis_1e-16_ohm_m2": 28.8, "resistivity_times_mean_free_path_along_worst_axis_1e-16_ohm_m2": 449}, "ground_state": {"method": "r²SCAN+rVV10", "program": "dft", "energy_above_hull_meV_per_atom": 16, "magnetic_order": "none"}, "notes_on_the_results": {"notes": ["The plasma frequency is 2.59 eV in the ab plane and 0.62 along c, with a root mean square of 2.15. On their own k-mesh, these sums have 0.26 states per eV and atom at the Fermi level.", "The resistivity times λ is 28.8 × 10⁻¹⁶ Ω m² in the ab plane and 449 along c, with a harmonic mean of 41.9."]}, "run_times": {"this_property": ["r²SCAN+rVV10 single point with band energies, 5 runs (11 atoms, 196 k-points): from 12 s (bands at 40 k-points) to 39 s (bands at 786 k-points) on 16 vCPUs (AMD EPYC), summing to 2.1 min.", "BoltzTraP2, band interpolation and Boltzmann transport, 3 runs (11 atoms, 4 bands): from 3 s (40 irreducible k-points) to 8 s (786 irreducible k-points) on 4 vCPUs (AMD EPYC), summing to 14 s.", "Together these used 34 vCPU-minutes."]}}